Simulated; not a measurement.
{"formula": "BaSn3O4", "space_group": "P-62c", "property": "Seebeck coefficient against doping and temperature", "of": {"carriers": "electrons"}, "method": {"name": "Boltzmann equation at a constant relaxation time, on HSE06's bands with spin–orbit coupling, as our own script fitted them to its levels and r²SCAN's", "program": "The DFT code and BoltzTraP2 26.3.1"}, "notes": ["BoltzTraP2 interpolated the bands from 64 k-points that symmetry leaves distinct, and misses further points near the edges by about 2 meV.", "Each mass is that of one parabolic band with as many electrons and the same conductivity or Seebeck coefficient.", "The values without an axis are for grains of all orientations side by side.", "While one sign of carrier conducts, the coefficient depends on how the relaxation time changes with energy, and not on its length. The second set of values has scattering in proportion to the density of states, which in doped crystals missed measurements by more, nearly always falling short, and sometimes had the wrong sign.", "Doping only moves the Fermi level in the static crystal's bands, which is crude at 10²¹ per cm³. Phonon drag and polarons are left out, and whether the crystal can be so doped or so heated isn't calculated.", "The remaining notes are on the crystal's structure and ground state.", "The gap in r²SCAN is typically 20 to 30% too narrow, by our tests."], "caution": "Some of these results are doubtful; see the notes after them.", "structure": {"cell": {"a": 7.706, "c": 6.069}, "sites": [["Ba", "2c", "1/3", "2/3", 0.25], ["Sn", "6h", 0.3464, 0.162, 0.25], ["O", "2d", "2/3", "1/3", 0.25], ["O", "6g", 0.3832, 0, 0]], "relaxed_in": "r²SCAN", "starting_structure": "a calculated one, made by putting other elements into a structure from the Materials Project or the Crystallography Open Database and relaxing it with the learned potential PET-OMat"}, "values": {"net_doping_per_cm3": [1e+18, 1e+19, 1e+20, 1e+21], "seebeck_coefficient_microvolt_per_K": {"300 K": [-426, -237, -110, -61], "600 K": [-583, -389, -225, -105], "900 K": [-679, -482, -296, -138]}, "seebeck_coefficient_with_scattering_by_density_of_states_microvolt_per_K": {"300 K": [-359, -171, -26, -28], "600 K": [-465, -269, -94, -35], "900 K": [-545, -348, -163, -62]}, "seebeck_coefficient_by_axis_microvolt_per_K": {"a": {"300 K": [-419, -229, -81, -30], "600 K": [-534, -339, -165, -58], "900 K": [-612, -415, -228, -82]}, "c": {"300 K": [-454, -269, -188, -76], "600 K": [-679, -484, -306, -126], "900 K": [-746, -548, -353, -161]}}, "conductivity_over_relaxation_time_1e18_per_ohm_m_s": {"300 K": [0.047, 0.45, 3.8, 26], "600 K": [0.036, 0.35, 3.2, 24], "900 K": [0.029, 0.29, 2.7, 22]}, "conductivity_over_relaxation_time_by_axis_1e18_per_ohm_m_s": {"a": {"300 K": [0.057, 0.55, 4.1, 12], "600 K": [0.036, 0.35, 2.8, 11], "900 K": [0.021, 0.21, 1.9, 9.6]}, "c": {"300 K": [0.027, 0.27, 3.0, 54], "600 K": [0.037, 0.37, 4.1, 50], "900 K": [0.043, 0.43, 4.5, 47]}}, "fermi_level_above_the_conduction_band_bottom_eV": {"300 K": [-0.06, 0.0, 0.11, 0.26], "600 K": [-0.2, -0.08, 0.06, 0.25], "900 K": [-0.38, -0.2, -0.01, 0.22]}, "conductivity_mass_in_electron_masses": {"300 K": [0.6, 0.62, 0.75, 1.1], "600 K": [0.78, 0.79, 0.88, 1.2], "900 K": [0.98, 0.99, 1.0, 1.3]}, "seebeck_mass_in_electron_masses": {"300 K": [0.59, 0.61, 0.87, 2.1], "600 K": [1.0, 1.0, 1.3, 1.9], "900 K": [1.4, 1.4, 1.5, 1.8]}, "highest_power_factor_over_relaxation_time_1e10_W_per_m_K2_s": {"300 K": 12, "600 K": 28, "900 K": 43}, "doping_at_that_power_factor_per_cm3": {"300 K": 5e+20, "600 K": 7e+20, "900 K": 8e+20}, "seebeck_coefficient_at_that_power_factor_microvolt_per_K": {"300 K": -88, "600 K": -129, "900 K": -151}, "with_a_coefficient_of_at_least_100_microvolt_per_K": {"highest_power_factor_over_relaxation_time_1e10_W_per_m_K2_s": {"300 K": 11}, "doping_at_that_power_factor_per_cm3": {"300 K": 4e+20}, "seebeck_coefficient_at_that_power_factor_microvolt_per_K": {"300 K": -101}}, "gap_of_these_bands_eV": 2.56}, "ground_state": {"method": "r²SCAN", "program": "dft", "energy_above_hull_meV_per_atom": 33, "magnetic_order": "none"}, "notes_on_the_results": {"notes": ["The bands are r²SCAN's, corrected by a fit to HSE06's own levels at 36 k-points. Near the edges the fit misses a point that is left out of it by about 1 meV, on average.", "The bands have a gap of 2.56 eV, against a gap of 2.17 eV in r²SCAN with spin–orbit coupling.", "Within 0.3 eV of their bottom, the conduction bands have minima at Γ (one valley) and at Γ (one valley, 0.17 eV higher).", "The highest power factor is sought among the dopings of 10¹⁷ to 10²¹ per cm³ that give the coefficient the carriers' own sign, and leave the Fermi level within 0.5 eV of the gap. At 300 K its coefficient is under 100 μV/K in size, so the carriers' own conduction of heat would leave a poor thermoelectric."], "on_the_method": {"known_error": "In our only tests with gaps over 1 eV in r²SCAN, on three oxides and TiCoSb, whose gaps reach 2.2 eV, it fell short of all 14 measured coefficients, typically by a third."}}, "run_times": {"this_property": ["r²SCAN+SOC single point with band energies, 4 runs (16 atoms, 36 k-points): from 22 s (bands at 6 k-points) to 61 s (bands at 50 k-points) on 16 vCPUs (AMD EPYC), summing to 2.5 min.", "Gaussian-process model of a hybrid's correction to the bands, 3 runs: 1 s each on 4 vCPUs (AMD EPYC), summing to 3 s.", "HSE06+SOC single point with band energies, 4 runs (16 atoms, 3×3×3 k-mesh, light settings): from 2.7 min (bands at 6 k-points) to 5.3 min (bands at 9 k-points) on 32 vCPUs (AMD EPYC), summing to 15 min.", "BoltzTraP2, band interpolation and Boltzmann transport (16 atoms, 16 bands, 64 irreducible k-points): 4 s on 4 vCPUs (AMD EPYC).", "BoltzTraP2, band interpolation and search for valleys (16 atoms, 16 bands, 64 irreducible k-points): 2 s on 4 vCPUs (AMD EPYC).", "Together these used 8.5 vCPU-hours."]}}